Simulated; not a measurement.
{"material": "GaN with Be on 4.17% of the cation sites and Zr on 4.17% of the cation sites, stress-free", "series": ["GaN with 2 X on cation sites and 2 Zr on cation sites, in a cell of 48 formula units, stress-free: the element X changes", "GaN with 2 Be on cation sites and 2 X on cation sites, in a cell of 48 formula units, stress-free: the element X changes", "GaN with n Be on cation sites and n Zr on cation sites, in a cell of 48 formula units, stress-free: the number n changes"], "method": "Plane-wave PAW DFT in our DFT code, with static nuclei, in a neutral periodic cell of 48 formula units, Ga44Be2Zr2N48. Structures were searched with the learned potential PET-MAD, which also proposed the steps, and relaxed on r²SCAN+rVV10's forces at the k-point (¼, ¼, ¼). Values in r²SCAN, PBEsol and LDA are each relaxed again in that functional, on its own lattice, and HSE06's are single points on the r²SCAN+rVV10 structures. Energies, gaps and charges are taken on four k-points that include Γ, after a search for lower electronic states, which also tries spin in the main method, and in the others if the gap is narrow. A gap is between the last filled and the first empty level there, a defect's included. The smooth cutoff is centred at 570 eV, or 510 eV in HSE06. The cell's size and c/a are free, and it keeps its hexagonal or cubic shape. The cations are in one fixed quasi-random arrangement. Coordinations are Hoppe's effective ones, with their weighted bond lengths. The layered structure is the wurtzite's own cell, relaxed with each column's mean buckling held at zero, so it needn't be a minimum. Rock salt and zinc blende have a quasi-random arrangement of their own. Two cells' levels are lined up by the mean electrostatic potential at their N atoms. There is no vibrational, surface or interface energy.", "known_errors": ["The checks against measurements give mean differences, for r²SCAN+rVV10 unless another method is named. Our marks were set beforehand. A value's is in brackets, and changes between compositions or stresses have to be within 50% of their size, with 80% going the right way.", "The lattice constant a, against AlScN and GaScN films: 0.8% off on 13 values (mark 1%); the changes are 31% off; 9 of 9 go the right way. This met our marks.", "The ratio c/a, against AlScN, AlBN, GaScN and ZnMgO films: 0.9% off on 20 values (mark 1.5%); the changes are 33% off; 12 of 12 go the right way. This met our marks.", "The HSE06 gap, against AlScN, AlBN, AlYN and ZnMgO films: 12% off on 13 values (mark 10%); the changes are 39% off; 7 of 8 go the right way. This missed our marks.", "The dopant's share past which rock salt is lower than wurtzite, against where it first appears in films: 33% off on 4 values (mark 25%). This missed our marks. It's 49% against 35 to 40% in AlScN, 37% against 58% in ZnMgO, and 19% against 30% in AlCrN.", "Other dopants weren't checked, nor the effects of vacancies or strain.", "VASP's r²SCAN+rVV10 differs by 1% on 7 energies (of 339 meV per formula unit on average).", "In undoped crystals, on 33 energies (of 350 meV per formula unit on average), the differences from the RPA are 3% for r²SCAN+rVV10, 5% for r²SCAN, 9% for PBEsol, 6% for LDA and 4% for HSE06.", "A doped cell's stress-free phases are searched twice, the second time harder. So a lower form may remain.", "Another quasi-random arrangement of the dopants changed 36 energies between phases by 5% on average, and 27 meV per formula unit at most."], "energy_over_the_wurtzite_phase_meV_per_formula_unit": {"layered hexagonal (held flat)": {"r²SCAN+rVV10": 429.2, "r²SCAN": 433.7, "PBEsol": 407.3, "LDA": 423.6, "HSE06": 427.6, "methods_agree_on_the_sign": "yes"}, "rock salt": {"r²SCAN+rVV10": 804.4, "r²SCAN": 855.7, "PBEsol": 770.0, "LDA": 786.5, "HSE06": 860.4, "methods_agree_on_the_sign": "yes"}, "zinc blende": {"r²SCAN+rVV10": 25.6, "r²SCAN": 25.8, "PBEsol": 22.9, "LDA": 22.4, "HSE06": 31.0, "methods_agree_on_the_sign": "yes"}}, "lowest_of_these": {"r²SCAN+rVV10": "wurtzite", "r²SCAN": "wurtzite", "PBEsol": "wurtzite", "LDA": "wurtzite", "HSE06": "wurtzite"}, "changes": {"from": "GaN, stress-free", "the layered hexagonal (held flat) phase's energy over the wurtzite phase's, in meV per formula unit": {"r²SCAN+rVV10": -61.0, "r²SCAN": -61.7, "PBEsol": -60.8, "LDA": -63.4, "HSE06": -62.1, "methods_agree_on_the_sign": "yes"}, "the rock salt phase's energy over the wurtzite phase's, in meV per formula unit": {"r²SCAN+rVV10": -86.9, "r²SCAN": -91.4, "PBEsol": -90.5, "LDA": -94.1, "HSE06": -94.7, "methods_agree_on_the_sign": "yes"}, "the zinc blende phase's energy over the wurtzite phase's, in meV per formula unit": {"r²SCAN+rVV10": 11.9, "r²SCAN": 11.8, "PBEsol": 11.3, "LDA": 11.6, "HSE06": 12.1, "methods_agree_on_the_sign": "yes"}, "the wurtzite phase's gap, in eV": {"r²SCAN+rVV10": 0.07, "r²SCAN": 0.08, "PBEsol": 0.08, "LDA": 0.06, "HSE06": 0.05, "methods_agree_on_the_sign": "yes"}, "the wurtzite phase's last filled and first empty levels, in eV": {"HSE06": [-0.01, 0.03]}}, "phases": {"wurtzite": {"search": "PET-MAD relaxed 51 starts, of which 51 kept this phase, and r²SCAN+rVV10 refined 2.", "r²SCAN+rVV10": {"a_A": 3.181, "c_A": 5.165, "c_over_a": 1.623, "mean_u": 0.3774, "least_and_most_buckling_of_a_column_A": [0.55, 0.72], "volume_per_cation_site_A3": 22.64, "by_element": {"Ga": {"coordination": 4.0, "bond_A": 1.945, "bader_charge_e": 1.66}, "Be": {"coordination": 4.0, "bond_A": 1.823, "bader_charge_e": 1.73}, "Zr": {"coordination": 4.0, "bond_A": 2.054, "bader_charge_e": 2.31}, "N": {"coordination": 4.0, "bond_A": 1.943, "bader_charge_e": -1.69}}}, "r²SCAN": {"a_A": 3.188, "c_A": 5.175}, "PBEsol": {"a_A": 3.186, "c_A": 5.174}, "LDA": {"a_A": 3.156, "c_A": 5.129}, "gap_eV": {"r²SCAN+rVV10": 2.44, "r²SCAN": 2.44, "PBEsol": 1.97, "LDA": 2.19, "HSE06": 3.31}}, "layered hexagonal (held flat)": {"r²SCAN+rVV10": {"a_A": 3.299, "c_A": 4.732, "c_over_a": 1.435, "mean_u": 0.5, "least_and_most_buckling_of_a_column_A": [0.0, 0.0], "volume_per_cation_site_A3": 22.3, "by_element": {"Ga": {"coordination": 3.5, "bond_A": 1.935, "bader_charge_e": 1.7}, "Be": {"coordination": 3.0, "bond_A": 1.747, "bader_charge_e": 1.74}, "Zr": {"coordination": 4.2, "bond_A": 2.073, "bader_charge_e": 2.33}, "N": {"coordination": 3.4, "bond_A": 1.927, "bader_charge_e": -1.73}}}, "r²SCAN": {"a_A": 3.299, "c_A": 4.78}, "PBEsol": {"a_A": 3.304, "c_A": 4.743}, "LDA": {"a_A": 3.276, "c_A": 4.692}, "gap_eV": {"r²SCAN+rVV10": 1.89, "r²SCAN": 1.86, "PBEsol": 1.42, "LDA": 1.67, "HSE06": 2.7}, "last_filled_and_first_empty_levels'_shifts_from_the_wurtzite_phase_eV": {"HSE06": [0.55, -0.05]}}, "rock salt": {"search": "PET-MAD relaxed 67 starts, of which 67 kept this phase, and r²SCAN+rVV10 refined 9.", "r²SCAN+rVV10": {"a_A": 4.231, "volume_per_cation_site_A3": 18.94, "by_element": {"Ga": {"coordination": 5.9, "bond_A": 2.105, "bader_charge_e": 1.75}, "Zr": {"coordination": 5.9, "bond_A": 2.181, "bader_charge_e": 2.42}, "Be": {"coordination": 3.0, "bond_A": 1.713, "bader_charge_e": 1.73}, "N": {"coordination": 5.6, "bond_A": 2.088, "bader_charge_e": -1.78}}}, "r²SCAN": {"a_A": 4.241}, "PBEsol": {"a_A": 4.241}, "LDA": {"a_A": 4.203}, "gap_eV": {"r²SCAN+rVV10": 1.31, "r²SCAN": 1.3, "PBEsol": 0.78, "LDA": 0.77, "HSE06": 2.07}, "last_filled_and_first_empty_levels'_shifts_from_the_wurtzite_phase_eV": {"HSE06": [0.14, -1.1]}}, "zinc blende": {"search": "PET-MAD relaxed 51 starts, of which 51 kept this phase, and r²SCAN+rVV10 refined 2.", "r²SCAN+rVV10": {"a_A": 4.492, "volume_per_cation_site_A3": 22.65, "by_element": {"Ga": {"coordination": 4.0, "bond_A": 1.945, "bader_charge_e": 1.65}, "Zr": {"coordination": 4.0, "bond_A": 2.051, "bader_charge_e": 2.29}, "Be": {"coordination": 4.0, "bond_A": 1.824, "bader_charge_e": 1.73}, "N": {"coordination": 4.0, "bond_A": 1.944, "bader_charge_e": -1.68}}}, "r²SCAN": {"a_A": 4.501}, "PBEsol": {"a_A": 4.498}, "LDA": {"a_A": 4.458}, "gap_eV": {"r²SCAN+rVV10": 2.22, "r²SCAN": 2.22, "PBEsol": 1.77, "LDA": 1.98, "HSE06": 3.06}, "last_filled_and_first_empty_levels'_shifts_from_the_wurtzite_phase_eV": {"HSE06": [0.03, -0.21]}}}, "r²SCAN+rVV10_structure_of_the_wurtzite_phase": {"cell_A": [[9.544, 0.0, 0.0], [0.0, 11.021, 0.0], [0.0, 0.0, 10.329]], "fractional_positions": {"Ga": "0.0015 0.9999 0.9992; 0.1679 0.2482 0.9993; 0.0013 0.1661 0.2501; 0.1650 0.4145 0.2462; 0.0038 0.9994 0.5004; 0.1676 0.2406 0.5007; 0.9997 0.1662 0.7499; 0.1677 0.4145 0.7534; 0.9996 0.5000 0.9996; 0.1663 0.7521 0.9991; 0.0050 0.6672 0.2516; 0.1691 0.9195 0.2554; 0.9973 0.4997 0.5018; 0.1672 0.7595 0.5010; 0.0012 0.6668 0.7496; 0.1713 0.9200 0.7457; 0.3327 0.0014 0.9987; 0.4985 0.2503 0.9946; 0.3328 0.1644 0.2552; 0.4999 0.4085 0.2456; 0.4996 0.2420 0.5053; 0.3363 0.1672 0.7451; 0.3369 0.4977 0.9957; 0.4970 0.7542 0.9948; 0.3290 0.6691 0.2465; 0.4949 0.9241 0.2559; 0.4974 0.7612 0.5042; 0.3342 0.6657 0.7530; 0.4962 0.9216 0.7456; 0.6657 0.0007 0.9994; 0.8336 0.2489 0.9992; 0.6660 0.1661 0.2497; 0.8356 0.4120 0.2505; 0.6635 0.0005 0.5004; 0.8335 0.2485 0.5008; 0.6633 0.1709 0.7494; 0.8298 0.4161 0.7497; 0.6635 0.4942 0.9905; 0.8363 0.7518 0.9951; 0.8360 0.9218 0.2513; 0.6680 0.4953 0.5098; 0.8352 0.7515 0.5044; 0.6637 0.6630 0.7510; 0.8320 0.9184 0.7497", "Be": "0.3333 0.0024 0.5023; 0.5018 0.4128 0.7550", "Zr": "0.3363 0.4977 0.5029; 0.6659 0.6659 0.2458", "N": "0.0023 0.0007 0.1884; 0.1676 0.2490 0.1884; 0.9983 0.1652 0.4380; 0.1593 0.4105 0.4362; 0.9996 0.9995 0.6888; 0.1658 0.2499 0.6885; 0.0002 0.1664 0.9386; 0.1661 0.4162 0.9414; 0.9990 0.5008 0.1892; 0.1659 0.7526 0.1883; 0.0017 0.6676 0.4402; 0.1759 0.9241 0.4426; 0.0002 0.4996 0.6896; 0.1681 0.7497 0.6890; 0.0011 0.6664 0.9382; 0.1672 0.9171 0.9361; 0.3315 0.0015 0.1862; 0.4982 0.2454 0.1853; 0.3341 0.1576 0.4428; 0.5098 0.4092 0.4335; 0.3335 0.0024 0.6769; 0.4998 0.2605 0.6922; 0.3325 0.1661 0.9353; 0.4989 0.4146 0.9286; 0.3347 0.4999 0.1903; 0.4913 0.7574 0.1855; 0.3339 0.6747 0.4360; 0.4912 0.9246 0.4428; 0.3413 0.4955 0.6999; 0.4994 0.7511 0.6913; 0.3323 0.6667 0.9408; 0.4993 0.9191 0.9357; 0.6661 0.9989 0.1891; 0.8342 0.2479 0.1884; 0.6679 0.1661 0.4380; 0.8326 0.4170 0.4392; 0.6665 0.0023 0.6887; 0.8337 0.2500 0.6885; 0.6670 0.1666 0.9385; 0.8348 0.4157 0.9381; 0.6669 0.4894 0.1826; 0.8427 0.7549 0.1858; 0.6643 0.6661 0.4461; 0.8332 0.9162 0.4395; 0.6565 0.4947 0.6959; 0.8319 0.7492 0.6918; 0.6660 0.6666 0.9439; 0.8332 0.9179 0.9386"}}, "run_times": ["one phase's search with PET-MAD, and its r²SCAN+rVV10 relaxations in our DFT code, 6 runs (96 atoms): 124 to 366 s each on 8 vCPUs (AMD EPYC 9755, Intel Xeon).", "one route's r²SCAN+rVV10 relaxations and elastic bands in our DFT code, with starts and steps from PET-MAD (96 atoms): 797 s on 8 vCPUs (AMD EPYC 9755).", "r²SCAN+rVV10 single points in our DFT code, with a search for lower electronic states and Bader charges (96 atoms): 1,230 s on 8 vCPUs (AMD EPYC 9755).", "the phases, bands and saddle relaxed again in r²SCAN, in our DFT code, with steps from PET-MAD (96 atoms): 735 s on 8 vCPUs (AMD EPYC 9755).", "r²SCAN single points in our DFT code, with a search for lower electronic states (96 atoms): 427 s on 8 vCPUs (AMD EPYC 9755).", "the phases, bands and saddle relaxed again in PBEsol, in our DFT code, with steps from PET-MAD (96 atoms): 466 s on 8 vCPUs (AMD EPYC 9755).", "PBEsol single points in our DFT code, with a search for lower electronic states (96 atoms): 101 s on 8 vCPUs (AMD EPYC 9755).", "the phases, bands and saddle relaxed again in LDA, in our DFT code, with steps from PET-MAD (96 atoms): 468 s on 8 vCPUs (AMD EPYC 9755).", "LDA single points in our DFT code, with a search for lower electronic states (96 atoms): 127 s on 8 vCPUs (AMD EPYC 9755).", "HSE06 single points in our DFT code, with a search for lower electronic states (96 atoms): 58 s on one H100."]}